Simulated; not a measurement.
{"formula": "CrCo2Ni9", "space_group": "P4/mmm", "property": "plasma frequency and Fermi velocity", "method": {"name": "r²SCAN", "program": "The DFT code and BoltzTraP2 26.3.1", "known_error": "In our tests on 28 metals, its plasma frequencies missed the measured ones by 13% in the median and were mostly too high, most of all in the magnets Fe and FeSn, at 1.7 and 2.6 times the measured."}, "notes": ["BoltzTraP2 interpolated the bands from 6561 irreducible k-points. The sums over the Fermi surface are at 300 K, without spin–orbit coupling. The plasma frequency is Drude's, unscreened. All electrons are taken to have one mean free path λ, which isn't calculated. Correlations that make electrons heavier are left out.", "These are the figures of the magnetic order that is given, and can change much with that order.", "The remaining notes are on the crystal's structure and ground state.", "r²SCAN puts the magnetic metals Cr, Fe and Co too low in energy beside many of their compounds, so one that has been made can seem unstable, most of all where that element is among its competing phases.", "r²SCAN can give a metal moments that are too large, or that the real one lacks, and can choose the wrong order."], "values": {"plasma_frequency_eV": 4.26, "rms_fermi_velocity_1e5_m_per_s": 2.61, "resistivity_times_mean_free_path_1e-16_ohm_m2": 8.73, "lowest_plasma_frequency_eV": 3.54, "highest_plasma_frequency_eV": 4.58, "resistivity_times_mean_free_path_along_best_axis_1e-16_ohm_m2": 7.57, "resistivity_times_mean_free_path_along_worst_axis_1e-16_ohm_m2": 12.6, "spin_polarisation_of_current_percent": 14}, "structure": {"cell": {"a": 3.488, "c": 10.647}, "sites": [["Cr", "1a", 0, 0, 0], ["Co", "2g", 0, 0, 0.3341], ["Ni", "1c", 0.5, 0.5, 0], ["Ni", "2e", 0, 0.5, 0.5], ["Ni", "2h", 0.5, 0.5, 0.3352], ["Ni", "4i", 0, 0.5, 0.1709]], "relaxed_in": "r²SCAN", "starting_structure": "a calculated one from the Alexandria database"}, "ground_state": {"method": "r²SCAN", "program": "dft", "energy_above_hull_meV_per_atom": 35, "magnetic_order": "ferromagnetic"}, "notes_on_the_results": {"notes": ["The plasma frequency is 4.58 eV in the ab plane and 3.54 along c, with a root mean square of 4.26.", "The resistivity times λ is 7.57 × 10⁻¹⁶ Ω m² in the ab plane and 12.6 along c, with a harmonic mean of 8.73.", "The mean plasma frequency is 3.22 eV for the majority spin and 2.79 eV for the minority spin, which add in squares. In these sums the two spins have 0.53 and 0.57 states per eV and atom, with root-mean-square velocities of 2.85 and 2.37 × 10⁵ m/s. With one relaxation time, the current's spin polarisation is 14%, in favour of the majority spin."]}, "run_times": {"this_property": ["r²SCAN single point with band energies, 47 runs (12 atoms, 726 k-points, spin-polarised): from 15 s (bands at 72 k-points) to 93 s (bands at 160 k-points) on 16 vCPUs, summing to 29 min.", "BoltzTraP2, band interpolation and Boltzmann transport, 5 runs (12 atoms, 29 bands): from 23 s (72 irreducible k-points) to 1.9 min (2,464 irreducible k-points) on 4 vCPUs (AMD EPYC), summing to 4.0 min.", "BoltzTraP2, band interpolation and Boltzmann transport (12 atoms, 29 bands, 6,561 irreducible k-points): 3.9 min on 32 vCPUs (Intel Xeon).", "Together these used 10 vCPU-hours."]}}